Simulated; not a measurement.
{"formula": "Ta2WZn", "space_group": "P4/mmm", "property": "electric field gradients and quadrupole couplings", "method": {"name": "r²SCAN", "program": "dft", "known_error": "In our tests on 74 crystals, 83 quadrupole couplings of various elements lay typically 10% from the measured ones, and within 25% four times in five, though small ones can be far off."}, "notes": ["The gradients are for atoms at rest. Vzz is the tensor's principal value of largest size. A coupling is the size of eQVzz/h, for the isotope's tabulated quadrupole moment Q (Stone, IAEA, INDC(NDS)-0833, 2021).", "Spin–orbit coupling is left out, which can move the gradients at and beside Ta and W. In our tests it moved some heavy elements' by next to nothing, and Bi's in Bi₂Se₃ by over half.", "We haven't compared a gradient at W with measurement, so the known error doesn't cover it."], "caution": "Some of these results are doubtful; see the notes after them.", "values": {"sites": {"Ta": {"Vzz_1e21_V_per_m2": -2.83, "asymmetry": 0.0, "isotope": "181Ta", "quadrupole_coupling_size_MHz": 217, "highest_NQR_line_MHz": 46.4}, "W": {"Vzz_1e21_V_per_m2": 8.33, "asymmetry": 0.0}, "Zn": {"Vzz_1e21_V_per_m2": -0.7, "asymmetry": 0.0, "Vzz_axis": "along c (towards a neighbouring W)", "isotope": "67Zn", "quadrupole_coupling_size_MHz": 2.08, "highest_NQR_line_MHz": 0.623}}}, "structure": {"cell": {"a": 3.277, "c": 6.102}, "sites": [["Ta", "2g", 0, 0, 0.249], ["W", "1c", 0.5, 0.5, 0], ["Zn", "1d", 0.5, 0.5, 0.5]], "relaxed_in": "r²SCAN", "starting_structure": "a calculated one from the Alexandria database"}, "ground_state": {"method": "r²SCAN", "program": "dft", "energy_above_hull_meV_per_atom": 78, "magnetic_order": "none"}, "notes_on_the_results": {"notes": ["At Ta and W, a coarser mesh of k-points may change the gradient by up to a quarter, or by 0.04 × 10²¹ V/m² where it is small.", "The remaining notes are on the crystal's structure and ground state.", "Spin–orbit coupling takes the ground state's density of states at the Fermi level from 0.29 to 0.35 per eV per atom."]}, "run_times": {"this_property": ["r²SCAN single point with electric field gradients (4 atoms, 14,976 k-points): 16 s on 16 vCPUs (Intel Xeon).", "r²SCAN single point with electric field gradients (4 atoms, 5,832 k-points): 53 s on 4 vCPUs (Intel Xeon).", "Together these used 7.8 vCPU-minutes."]}}